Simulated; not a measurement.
{"formula": "ScAgIn2", "space_group": "P4/mmm", "property": "orbital make-up of the electronic states", "method": {"name": "r²SCAN, with Löwdin's projections of the states", "program": "our DFT code", "known_error": "In our tests on 61 crystals, our DFT code and VASP agreed within 0.05 eV on a centre and 1 point on a share nine times in ten, but another choice of orbitals often changes a share by 10 to 60% of itself, and typically moves a centre by 0.1 eV, or by 0.3 for an early metal's d and 0.7 for a metal's p."}, "notes": ["Our DFT code projects the states on free atoms' orbitals, made orthogonal by Löwdin's method, and our own script averages over energy, so counts and shares are approximate.", "A shell's centre is the mean energy of the middle 80% of its filled states, over all its element's atoms, and its marks are the means around their 10% and 90% points. Its count includes its share of the bonds, so a formally empty shell has one too.", "Energies are from the Fermi level, and states are counted down to −12 eV, or −17 for Sc 3d, In 5s and In 5p. A shell may have gaps between its marks, so its centre is a mean and needn't be a level. Weight in a distant band can pull a mark far out, and the centre too.", "Densities of states are of both spins, and are converged to about 5%, except beside narrow peaks and in dips. Those at the Fermi level are averaged over about 0.1 eV, so beside a steep edge they take in its tail.", "The rest of the states lies in shells that aren't named, such as most elements' outer s, or in no orbital, as between the atoms. Most metals' empty p shells aren't projected on, so their neighbours' counts and shares take in part of that weight.", "The d shell of Sc is wide enough to take in part of the neighbours' states, so its weight in the filled states and at the Fermi level can be too high.", "These states are calculated without spin–orbit coupling, which would split In 5p."], "values": {"filled_shells": {"Sc 3d": {"electrons_per_atom": 2.0, "centre_eV": -1.46, "lower_mark_eV": -5.3, "upper_mark_eV": -0.2}, "Ag 4d": {"electrons_per_atom": 9.8, "centre_eV": -5.0, "lower_mark_eV": -5.6, "upper_mark_eV": -4.0}, "In 5s": {"electrons_per_atom": 1.2, "centre_eV": -5.62, "lower_mark_eV": -8.3, "upper_mark_eV": -1.7}, "In 5p": {"electrons_per_atom": 2.3, "centre_eV": -2.91, "lower_mark_eV": -6.8, "upper_mark_eV": -0.5}}, "states_at_the_fermi_level_per_eV_per_atom": 0.56, "mean_states_per_eV_per_atom_in_ranges_from_the_fermi_level": {"−1.5 to 0 eV": 0.55, "−0.3 to 0 eV": 0.62, "0 to 0.3 eV": 0.49, "0 to 1.5 eV": 0.39}, "shares_at_the_fermi_level_percent": {"Sc 3d": 53, "In 5p": 32, "Ag 4d": 5, "In 5s": 4, "the rest": 7}, "states_at_the_fermi_level_per_eV_per_atom_of_its_element": {"Sc 3d": 1.19, "Ag 4d": 0.1, "In 5s": 0.05, "In 5p": 0.36}}, "structure": {"cell": {"a": 4.415, "c": 4.309}, "sites": [["Sc", "1a", 0, 0, 0], ["Ag", "1c", 0.5, 0.5, 0], ["In", "2e", 0, 0.5, 0.5]], "relaxed_in": "r²SCAN", "starting_structure": "a calculated one from the Alexandria database"}, "ground_state": {"method": "r²SCAN", "program": "our DFT code", "energy_above_hull_meV_per_atom": 29, "magnetic_order": "none"}, "notes_on_the_results": {"notes": ["Within 1.5 eV of the Fermi level the density of states, per eV and atom and averaged over about 0.1 eV, is highest (0.63) at −0.20 eV. Within 1.5 eV of the Fermi level it is lowest (0.32) at +1.45 eV."]}, "run_times": {"this_property": ["Our DFT code, r²SCAN single point with density of states (4 atoms, 8×8×8 k-mesh, 15×15×15 k-mesh for the density of states): 23 s on 4 vCPUs (AMD EPYC)."]}}